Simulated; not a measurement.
{"material": "amorphous SiO₂/largely crystalline HfO₂ with an oxide layer of 75% Ti and 25% Mg", "family": "dipole layers between amorphous silica and largely crystalline hafnia", "design": {"dopant": "Mg", "codopant": "Ti", "share": 75}, "added_cations_1e14_per_cm2": {"Mg": 1.81, "Ti": 5.44}, "method": "Learned potentials made this structure. NEP89 quenched the two films, and PET-MAD relaxed them, and then, with every mass set to 25 u, melted the middle of the stack at 5000 K, held it at 3200 K for 4.5 ps, cooled it to 1400 K in 9 ps and then to 100 K, and relaxed it. r²SCAN at 500 eV (PAW, Γ point, dipole correction) then relaxed it for up to 12 steps, towards 0.12 eV/Å. Atoms tagged 0 stayed where the potentials put them, and those tagged 2 moved as one body. The undoped stacks' and crystalline oxides' values were calculated beforehand in the DFT code, with the same PAW files. A threshold shift is the vacuum step of a blank, which is the same stack with a layer of HfO₂, less this stack's.", "check_against_measurements": "This method missed its check: for six elements, differences between mean shifts were 0.32 V off, where 0.25 was allowed and predicting no change gives 0.44. That supports a large change's direction, and not its size. The other quantities are unchecked. Measured with Ti alone, in other stacks: about +0.25 V for 1 nm of its oxide (Maeng et al., Applied Physics Letters 96, 082905, 2010).", "limits": "There is no silicon channel, gate metal or fixed charge, and the layer was put at the interface by hand. The potentials have no explicit long-range electrostatics. PET-MAD's energies favour large dipoles more than r²SCAN's do, so it probably exaggerates differences between layers. The slab's free faces can set its gap. The melt's height is fixed by an assumed volume for each oxide, which the added thickness mostly repeats.", "note": "This is one small glass. Its step scatters from glass to glass by 0.6 to 1.2 V, depending on the layer, so only the mean of many is a prediction. A state's shares are as the DFT code divides it among the atoms, and another division would give other shares.", "zero_of_the_shifts": "The blank only adds HfO₂ to HfO₂, which should shift nothing, yet its vacuum step lies 0.26 ± 0.05 V from that of the stack with no layer, for an unknown cause. So the zero of these shifts is unsure by about that much, and those from the blank were mostly more negative than the measured ones. This layer's mean shift is negative from the blank and positive from the stack with no layer, so the calculation doesn't show which way it moves a threshold.", "threshold_shift_of_all_cells_V": {"mean": -0.209, "standard_error": 0.064, "cells": 125, "mean_from_the_stack_with_no_layer": 0.057}, "r2SCAN": {"vacuum_step_hafnia_less_silica_eV": -1.407, "slab_gap_eV": 3.164, "highest_filled_state_shares": {"Si": 0.04, "O": 0.94, "Hf": 0.0, "Ti": 0.02, "Mg": 0.0}, "lowest_empty_state_shares": {"Si": 0.01, "O": 0.21, "Hf": 0.02, "Ti": 0.74, "Mg": 0.01}, "threshold_shift_V": 0.786, "largest_force_left_eV_per_angstrom": 0.084, "dopants": {"Mg": {"effective_coordination_number": 4.34, "oxygen_bond_angstrom": 2.042, "share_of_its_oxygens_on_Si": 0.22, "share_of_its_oxygens_on_Hf": 0.78}, "Ti": {"effective_coordination_number": 4.1, "oxygen_bond_angstrom": 1.864, "share_of_its_oxygens_on_Si": 0.32, "share_of_its_oxygens_on_Hf": 0.59}}, "Si_O_Si_bridges": 44, "oxygens_on_one_Si": 9, "O_O_bonds": 0}, "structure_from_the_learned_potentials": {"cell_angstrom": [10.5, 10.5, 29.0], "elements": "Si O O Si Si O O O O Si O O O Si O Si O Si O O O O Si O Si Si Si Si O O Si O O O Si Si Si Si O O O O Si O O O Si O O O O O O O O Si O O O O O O O O O Si O Si O Si O Si O O O Hf O O Hf O Hf Hf Hf O O Hf Hf O Hf O O O Hf O Hf O O O O O Hf Hf O O Hf O Hf O O O O O O Hf Hf O O Hf O O O O O Hf O Hf O O O Hf O Hf O O O Hf Hf O O Hf O O O O O O O O O O Ti O Ti O O O Mg Mg O Ti O O Ti Ti Ti O", "tags": "0111101011101010110111000111001100110100100001010011111111011110001000012122112121212112222112111121222122111121111221221211222222122112121121211111111111111111111111", "positions_angstrom": [[6.169, 8.598, 8.576], [0.176, 0.151, 11.728], [9.682, 3.147, 9.92], [9.529, 10.006, 10.826], [7.562, 5.742, 12.956], [3.147, 6.063, 6.817], [3.042, 2.812, 9.462], [7.966, 6.501, 6.073], [5.228, 8.324, 9.842], [7.413, 8.305, 11.909], [6.341, 7.856, 15.277], [3.481, 0.656, 8.236], [8.354, 4.837, 11.834], [1.668, 5.991, 7.507], [5.913, 8.915, 12.096], [1.436, 3.488, 6.208], [0.947, 1.41, 13.923], [0.398, 10.454, 13.318], [7.749, 8.847, 8.767], [1.153, 3.905, 14.492], [5.132, 0.554, 10.319], [1.94, 7.259, 11.75], [9.06, 3.06, 6.553], [9.16, 4.525, 7.198], [2.323, 1.757, 8.424], [9.727, 4.188, 11.206], [5.022, 4.457, 13.041], [1.634, 6.137, 10.583], [2.502, 4.258, 5.195], [5.231, 5.897, 5.417], [8.736, 7.804, 9.474], [7.933, 7.336, 13.074], [0.892, 1.212, 8.946], [1.892, 6.64, 8.987], [4.889, 9.518, 10.923], [0.07, 2.864, 13.962], [6.396, 6.218, 6.561], [2.751, 8.45, 12.578], [6.425, 4.864, 7.498], [9.197, 1.808, 7.587], [5.956, 5.734, 12.656], [5.918, 7.503, 7.416], [6.14, 3.351, 6.921], [2.119, 2.193, 6.872], [5.834, 2.175, 7.99], [2.598, 2.288, 11.996], [3.899, 4.96, 5.844], [3.353, 9.304, 11.322], [10.445, 3.09, 5.613], [4.702, 3.563, 6.172], [2.696, 4.738, 16.373], [3.875, 2.248, 14.649], [0.13, 5.496, 10.781], [10.271, 3.264, 12.424], [3.869, 8.174, 13.707], [3.214, 3.395, 10.981], [2.584, 4.875, 10.905], [8.992, 0.608, 9.806], [7.493, 2.953, 6.038], [3.637, 4.878, 13.82], [7.741, 7.288, 10.648], [9.998, 8.637, 10.074], [9.612, 10.141, 14.153], [9.209, 6.753, 8.405], [0.376, 6.528, 6.586], [5.028, 0.92, 8.655], [8.285, 9.639, 11.756], [9.854, 1.72, 9.069], [5.696, 10.062, 8.155], [9.309, 6.097, 6.956], [1.32, 4.409, 7.568], [2.332, 5.008, 14.844], [7.324, 10.067, 21.988], [7.499, 7.971, 17.747], [2.07, 2.332, 23.753], [5.574, 3.703, 22.278], [6.103, 3.488, 13.812], [9.063, 8.68, 20.13], [3.826, 6.287, 23.381], [2.009, 8.723, 20.191], [2.074, 3.702, 22.28], [4.513, 1.845, 16.58], [9.073, 8.954, 22.28], [2.067, 0.906, 19.617], [5.577, 5.142, 23.804], [7.347, 1.91, 19.68], [0.442, 7.429, 19.611], [7.323, 7.542, 21.796], [0.326, 6.288, 23.381], [0.321, 7.54, 21.796], [9.074, 7.583, 23.754], [5.609, 8.36, 20.033], [1.945, 10.116, 17.798], [5.576, 10.392, 23.803], [2.164, 4.85, 18.306], [9.469, 7.594, 15.718], [2.05, 6.202, 19.874], [7.535, 3.144, 18.078], [2.071, 7.582, 23.756], [9.302, 6.184, 19.456], [2.073, 8.952, 22.282], [7.326, 6.288, 23.38], [3.819, 7.54, 21.797], [4.401, 0.275, 13.199], [0.324, 1.039, 23.378], [0.324, 10.066, 21.99], [0.35, 2.171, 19.557], [6.888, 5.558, 19.336], [8.969, 3.487, 20.152], [8.101, 5.29, 16.934], [0.32, 2.29, 21.794], [4.167, 5.913, 18.57], [7.173, 0.076, 18.925], [5.532, 4.456, 18.418], [7.434, 7.409, 19.672], [9.074, 10.392, 23.804], [3.818, 2.29, 21.795], [7.351, 3.721, 15.642], [0.326, 4.818, 21.991], [2.075, 10.391, 23.804], [2.06, 3.464, 20.093], [5.571, 2.333, 23.749], [0.168, 3.883, 18.278], [3.676, 7.602, 19.649], [2.077, 5.14, 23.805], [3.824, 1.039, 23.379], [9.071, 2.333, 23.75], [3.824, 4.817, 21.99], [5.572, 7.583, 23.752], [9.074, 3.704, 22.278], [0.223, 8.824, 18.174], [7.325, 1.04, 23.377], [3.823, 10.066, 21.99], [9.188, 1.028, 19.966], [5.539, 3.908, 16.492], [5.574, 8.954, 22.28], [3.66, 2.056, 19.737], [7.32, 2.292, 21.793], [4.98, 1.144, 18.502], [9.133, 10.09, 18.463], [9.075, 5.142, 23.804], [1.673, 9.033, 16.098], [7.325, 4.819, 21.988], [3.668, 9.0, 18.226], [5.58, 3.223, 20.12], [4.685, 3.66, 11.636], [6.87, 10.336, 14.074], [6.745, 1.784, 15.655], [3.721, 3.322, 18.182], [1.598, 6.467, 14.774], [8.92, 4.596, 18.61], [8.442, 10.278, 16.588], [0.804, 7.501, 16.093], [2.724, 1.132, 16.832], [0.159, 0.894, 17.969], [1.02, 6.484, 17.636], [5.781, 1.546, 13.844], [5.568, 9.743, 18.013], [1.764, 9.576, 13.351], [8.226, 0.553, 15.077], [7.883, 5.333, 14.492], [9.179, 2.537, 14.797], [5.334, 9.182, 14.525], [7.841, 7.07, 16.105], [2.975, 1.277, 13.469], [4.984, 10.252, 15.995]]}, "structure_after_r2SCAN": {"cell_angstrom": [10.5, 10.5, 29.0], "elements": "Si O O Si Si O O O O Si O O O Si O Si O Si O O O O Si O Si Si Si Si O O Si O O O Si Si Si Si O O O O Si O O O Si O O O O O O O O Si O O O O O O O O O Si O Si O Si O Si O O O Hf O O Hf O Hf Hf Hf O O Hf Hf O Hf O O O Hf O Hf O O O O O Hf Hf O O Hf O Hf O O O O O O Hf Hf O O Hf O O O O O Hf O Hf O O O Hf O Hf O O O Hf Hf O O Hf O O O O O O O O O O Ti O Ti O O O Mg Mg O Ti O O Ti Ti Ti O", "tags": "0111101011101010110111000111001100110100100001010011111111011110001000012122112121212112222112111121222122111121111221221211222222122112121121211111111111111111111111", "positions_angstrom": [[6.169, 8.598, 8.576], [0.289, -0.051, 11.758], [9.68, 3.162, 9.843], [9.586, 9.948, 10.839], [7.623, 5.563, 12.954], [3.147, 6.063, 6.817], [3.035, 2.843, 9.416], [7.966, 6.501, 6.073], [5.364, 8.415, 9.934], [7.496, 8.171, 11.93], [6.45, 7.323, 15.394], [3.481, 0.656, 8.236], [8.414, 4.707, 11.821], [1.668, 5.991, 7.507], [5.984, 8.693, 12.172], [1.436, 3.488, 6.208], [1.084, 1.244, 13.824], [0.57, 10.258, 13.332], [7.749, 8.847, 8.767], [1.186, 3.724, 14.381], [5.163, 0.597, 10.284], [1.913, 7.168, 11.783], [9.06, 3.06, 6.553], [9.16, 4.525, 7.198], [2.323, 1.757, 8.424], [9.783, 4.101, 11.174], [5.15, 4.145, 12.984], [1.668, 6.078, 10.57], [2.502, 4.258, 5.195], [5.231, 5.897, 5.417], [8.748, 7.813, 9.449], [7.98, 7.151, 13.088], [0.892, 1.212, 8.946], [1.892, 6.64, 8.987], [4.961, 9.608, 11.086], [0.16, 2.646, 13.84], [6.396, 6.218, 6.561], [2.879, 8.277, 12.512], [6.425, 4.864, 7.498], [9.197, 1.808, 7.587], [6.018, 5.492, 12.714], [5.918, 7.503, 7.416], [6.14, 3.351, 6.921], [2.119, 2.193, 6.872], [5.834, 2.175, 7.99], [2.671, 2.222, 11.933], [3.899, 4.96, 5.844], [3.407, 9.112, 11.236], [10.445, 3.09, 5.613], [4.702, 3.563, 6.172], [2.829, 4.048, 16.314], [4.006, 1.623, 14.527], [0.19, 5.406, 10.788], [10.326, 3.08, 12.318], [3.98, 7.927, 13.636], [3.276, 3.366, 10.932], [2.672, 4.859, 10.917], [9.049, 0.634, 9.915], [7.493, 2.953, 6.038], [3.779, 4.443, 13.822], [7.847, 7.213, 10.649], [10.033, 8.636, 10.0], [9.867, 9.8, 14.214], [9.209, 6.753, 8.405], [0.376, 6.528, 6.586], [5.028, 0.92, 8.655], [8.361, 9.525, 11.787], [9.854, 1.72, 9.069], [5.696, 10.062, 8.155], [9.309, 6.097, 6.956], [1.32, 4.409, 7.568], [2.495, 4.585, 14.851], [7.475, 9.302, 21.93], [7.842, 7.367, 17.744], [2.221, 1.567, 23.695], [5.725, 2.938, 22.22], [6.214, 3.11, 13.689], [9.246, 7.968, 20.083], [3.977, 5.522, 23.323], [2.149, 8.026, 20.099], [2.225, 2.937, 22.222], [4.585, 1.3, 16.5], [9.224, 8.188, 22.223], [2.222, 0.222, 19.621], [5.728, 4.377, 23.746], [7.453, 1.214, 19.606], [0.604, 6.717, 19.544], [7.474, 6.776, 21.738], [0.477, 5.524, 23.323], [0.472, 6.776, 21.738], [9.225, 6.818, 23.696], [5.765, 7.613, 20.01], [2.085, 9.475, 17.828], [5.727, 9.627, 23.746], [2.306, 4.178, 18.262], [9.647, 7.05, 15.639], [2.213, 5.495, 19.845], [7.667, 2.509, 18.055], [2.222, 6.817, 23.698], [9.468, 5.471, 19.425], [2.224, 8.188, 22.224], [7.477, 5.523, 23.322], [3.97, 6.776, 21.739], [4.683, 0.176, 12.596], [0.475, 0.274, 23.32], [0.475, 9.301, 21.932], [0.472, 1.471, 19.512], [7.071, 4.886, 19.251], [9.13, 2.766, 20.097], [8.321, 4.687, 16.858], [0.471, 1.525, 21.736], [4.332, 5.271, 18.495], [7.279, -0.669, 18.934], [5.687, 3.796, 18.37], [7.602, 6.719, 19.632], [9.225, 9.626, 23.746], [3.968, 1.525, 21.737], [7.489, 3.289, 15.477], [0.477, 4.052, 21.933], [2.226, 9.626, 23.747], [2.214, 2.757, 20.036], [5.722, 1.568, 23.692], [0.319, 3.193, 18.232], [3.847, 6.924, 19.579], [2.228, 4.375, 23.748], [3.975, 0.274, 23.321], [9.222, 1.568, 23.692], [3.975, 4.052, 21.933], [5.723, 6.818, 23.694], [9.225, 2.939, 22.22], [0.364, 8.118, 18.068], [7.476, 0.275, 23.319], [3.974, 9.301, 21.933], [9.298, 0.322, 19.885], [5.707, 3.35, 16.433], [5.724, 8.189, 22.222], [3.807, 1.388, 19.664], [7.47, 1.528, 21.736], [5.229, 0.604, 18.396], [9.236, 9.369, 18.415], [9.226, 4.377, 23.746], [1.833, 8.549, 16.058], [7.476, 4.054, 21.93], [3.863, 8.388, 18.196], [5.718, 2.549, 20.085], [4.784, 3.538, 11.507], [7.031, 9.811, 14.096], [6.939, 1.342, 15.475], [3.875, 2.704, 18.14], [1.922, 6.099, 14.895], [9.064, 3.9, 18.562], [8.488, 9.768, 16.577], [0.961, 7.022, 16.155], [2.875, 0.551, 16.93], [0.3, 0.184, 17.947], [1.212, 5.842, 17.611], [5.979, 1.123, 13.716], [5.69, 9.192, 17.887], [2.04, 9.532, 13.33], [8.361, 0.079, 15.078], [7.94, 5.046, 14.465], [9.296, 2.262, 14.68], [5.562, 8.616, 14.52], [8.054, 6.49, 16.077], [3.125, 0.953, 13.156], [5.122, 9.774, 15.888]]}, "run_times": ["melt and quench of 2 cells with the learned potential PET-MAD, 64 runs (166 atoms): 2,293 to 5,733 s each on 4 vCPUs (AMD EPYC, Intel Xeon).", "r²SCAN relaxation, 127 runs (166 atoms): 90 to 1,188 s each on 16 vCPUs (AMD EPYC, Intel Xeon).", "HSE06 single point, 4 runs (166 atoms): 429 to 590 s each on 16 vCPUs (AMD EPYC)."]}